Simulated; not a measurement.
{"formula": "U2Np3O10", "space_group": "P-1", "property": "magnetic ground state among collinear orders", "method": {"name": "r²SCAN+U (U = 1 eV on uranium and 1 eV on Np)", "program": "dft", "known_error": "Our tests don't give its error for the magnetic order of a compound of Np or Pu, and it can choose the wrong order, or give one to a crystal that really has none."}, "notes": ["The moments are spins alone, and a site's is that within a sphere whose radius is about 0.4 of its atom's shortest bond.", "A label such as Np1 counts that element's sites, in the structure's order.", "The values with spin–orbit coupling rest on a further run, with no atom moved and the spins started along c. All the others leave it out. A small change in an actinide's spin doesn't show that the coupling matters little.", "The moments on uranium and neptunium are the spins alone, without the orbital moment, which opposes the spin and is usually as large or larger. The real moments on uranium and neptunium, and their order, may be quite different, or they may vanish.", "In our tests on UO₂, CeO₂ and CeF₃, the gap in r²SCAN+U was about 1 to 3 eV too narrow (against the measured gaps in Chen and Kaltsoyannis, J. Phys. Chem. C 126, 11426, 2022; Lukens et al., Chemical Science, 2023; and Itoh et al., Journal of Luminescence, 2009)."], "caution": "Some of these results are doubtful; see the notes after them.", "values": {"magnetic_order": "ferromagnetic", "kind_of_order_is_decided_in_this_method": false, "net_moment_μB_per_formula_unit": 13.0, "magnetisation_T": 0.75, "site_moments_μB": {"U": 1.67, "Np1": 2.69, "Np2": 2.68, "O4": -0.03}, "with_spin_orbit": {"sizes_of_spin_moments_μB": {"U": 1.57, "Np": 2.56}, "net_spin_moment_μB_per_formula_unit": 12.42}, "without_it_on_the_same_k_points": {"sizes_of_spin_moments_μB": {"U": 1.67, "Np": 2.68}, "net_spin_moment_μB_per_formula_unit": 13.0}, "list_of_orders_from_another_structure_or_filling": [{"order": "spins opposed in all of the Np–Np pairs at 3.79 Å, half of the Np–U pairs at 3.81 Å, 1/3 at 3.86 Å and all of the U–U pairs at 3.86 Å", "energy_meV_per_magnetic_atom": -1.9}, {"order": "spins opposed in all of the Np–Np pairs at 3.79 Å, none of the Np–U pairs at 3.81 Å, 1/3 at 3.86 Å and none of the U–U pairs at 3.86 Å", "energy_meV_per_magnetic_atom": -1.4}, {"order": "spins opposed in none of the Np–Np pairs at 3.79 Å, none of the Np–U pairs at 3.81 Å, half at 3.86 Å and half of the U–U pairs at 3.86 Å", "energy_meV_per_magnetic_atom": -1.2}, {"order": "parallel spins", "energy_meV_per_magnetic_atom": 0}, {"order": "Np opposed to U (spins opposed in none of the Np–Np pairs at 3.79 Å, all of the Np–U pairs at 3.81 Å, all at 3.86 Å and none of the U–U pairs at 3.86 Å)", "energy_meV_per_magnetic_atom": 5.9}]}, "structure": {"cell": {"a": 5.451, "b": 6.656, "c": 6.697, "alpha": 80.54, "beta": 66.03, "gamma": 66.19}, "sites": [["U", "2i", 0.4016, 0.3987, 0.8004], ["Np", "1a", 0, 0, 0], ["Np", "2i", 0.2009, 0.2003, 0.3996], ["O", "2i", 0.07, 0.305, 0.1015], ["O", "2i", 0.1448, 0.9108, 0.2971], ["O", "2i", 0.2495, 0.508, 0.4908], ["O", "2i", 0.349, 0.1044, 0.6987], ["O", "2i", 0.4262, 0.7014, 0.9015]], "relaxed_in": "r²SCAN+U (U = 1 eV on uranium and 1 eV on Np)", "starting_structure": "a guess, made by putting other elements into another crystal's structure, and relaxing or resizing it with learned potentials"}, "ground_state": {"method": "r²SCAN+U", "program": "dft", "energy_above_hull_meV_per_atom": 0}, "notes_on_the_results": {"notes": ["By their coarse meshes of k-points, the list's energies can be several meV off.", "The runs in the list of orders had another structure, spin state or filling of the orbitals than the ground state, so their energies don't measure the coupling of its spins.", "The crystal's relaxation began in space group C2/m with 15 atoms in the primitive cell, and didn't keep that symmetry.", "The magnetic order is undecided, since an order that lay near or below parallel spins in rougher runs has no final run on this structure. The values are for the lowest that has one.", "This is the lowest state found from 31 collinear starts. The list's distances and energies, per U or Np atom, are from rougher runs with fewer k-points, on the structure to which parallel spins first relaxed. With the two compared states relaxed and with the full k-points, the best other state (spins opposed in none of the Np–Np pairs at 3.79 Å, none of Np–U at 3.81 Å, half at 3.86 Å and half of U–U at 3.86 Å) lies 6.0 meV per U or Np atom higher. The list leaves out further states, from −0.9 up.", "Parallel spins gain 21 meV per U or Np atom by a distortion that changes the crystal's symmetry, to which an opposed order led. Much of that gain may come from another filling of the f orbitals, and not from the atoms' moves.", "Another order, which lay 1.9 meV per U or Np atom below parallel spins in the rougher runs, has no final run on this state's structure. So their lead may be smaller.", "The electrons with a U may settle in several states, and this is the lowest that a search found in this cell. The orbitals with a U have less symmetry than the starting structure, and the atoms were free to follow. An order of f orbitals can distort a crystal far more here than it really does."]}}